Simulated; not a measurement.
{"formula": "Bi2TeSe2", "space_group": "R-3m", "property": "shifts of the vibrations at Γ with pressure", "method": {"name": "harmonic modes at Γ, from force constants by displacements in r²SCAN+rVV10, in cells with 2% less and more volume, with the shape and atoms relaxed", "program": "The DFT code, with our own scripts for the modes and their slopes", "known_error": "In our tests on 14 insulators without moments, half of 62 measured slopes, all under 10 cm⁻¹ per GPa, were met within 0.4, and nine in ten within 1.1."}, "notes": ["A Grüneisen parameter is −d ln ν/d ln V, and a slope is that times the frequency over the bulk modulus, both at zero pressure and 0 K.", "Under 50 cm⁻¹ neither a Grüneisen parameter nor a slope counts as a value, since a small error in the forces can change them much.", "In our tests, two codes' Grüneisen parameters differed by up to 0.15 for lines above 170 cm⁻¹, and mostly by up to 0.4 for those from 90 to 150, and none under 90 was compared. For a line near 90 cm⁻¹ that pressure softens fast, they were −5.9 and −4.4.", "Polar modes are taken at their transverse frequencies.", "The vibrations are calculated without spin–orbit coupling, which can shift them with such heavy atoms.", "The remaining notes are on the crystal's structure and ground state.", "The ground state's two gaps alone don't show whether spin–orbit coupling has inverted the bands.", "Without spin–orbit coupling, the gap in r²SCAN+rVV10 of a compound of Pb, Bi or Po can be far wider than the real one, as it is in PbTe and Bi₂Te₃.", "With spin–orbit coupling a gap in r²SCAN+rVV10 is usually too narrow, unless the bands are inverted, so it needn't be nearer the real one than the gap without."], "caution": "The crystal's structure or ground state is in some doubt; see the notes after the results.", "structure": {"cell": {"a": 4.236, "c": 29.873}, "sites": [["Bi", "6c", 0, 0, 0.4043], ["Te", "3a", 0, 0, 0], ["Se", "6c", 0, 0, 0.2122]], "relaxed_in": "r²SCAN+rVV10", "starting_structure": "a calculated one from the Materials Project"}, "values": {"highest_mode_slope_cm-1_per_GPa": 3.1, "highest_mode_gruneisen_parameter": 0.54, "least_gruneisen_parameter_of_modes_from_50_cm-1": 0.3, "modes": [{"frequency_cm-1": 42, "symmetry": "Eg", "allowed_in": "Raman", "gruneisen_parameter": null, "slope_cm-1_per_GPa": null, "kinetic_energy_and_motion": "Bi 84%, Se 16%"}, {"frequency_cm-1": 65, "symmetry": "Eu", "allowed_in": "infrared", "gruneisen_parameter": 2.2, "slope_cm-1_per_GPa": 4.7, "kinetic_energy_and_motion": "Te 51%, Bi 37%"}, {"frequency_cm-1": 71, "symmetry": "A1g", "allowed_in": "Raman", "gruneisen_parameter": 1.8, "slope_cm-1_per_GPa": 4.3, "kinetic_energy_and_motion": "Bi 69%, Se 31%"}, {"frequency_cm-1": 118, "symmetry": "Eu", "allowed_in": "infrared", "gruneisen_parameter": 0.5, "slope_cm-1_per_GPa": 2.1, "kinetic_energy_and_motion": "Se 65%, Te 31%; stretches Bi–Se"}, {"frequency_cm-1": 121, "symmetry": "A2u", "allowed_in": "infrared", "gruneisen_parameter": 0.3, "slope_cm-1_per_GPa": 1.4, "kinetic_energy_and_motion": "Te 82%"}, {"frequency_cm-1": 135, "symmetry": "Eg", "allowed_in": "Raman", "gruneisen_parameter": 1.3, "slope_cm-1_per_GPa": 5.8, "kinetic_energy_and_motion": "Se 84%, Bi 16%; stretches Bi–Se"}, {"frequency_cm-1": 159, "symmetry": "A2u", "allowed_in": "infrared", "gruneisen_parameter": 0.3, "slope_cm-1_per_GPa": 1.4, "kinetic_energy_and_motion": "Se 71%, Bi 29%; stretches Bi–Se"}, {"frequency_cm-1": 171, "symmetry": "A1g", "allowed_in": "Raman", "gruneisen_parameter": 0.54, "slope_cm-1_per_GPa": 3.1, "kinetic_energy_and_motion": "Se 69%, Bi 31%; stretches Bi–Se"}], "bulk_modulus_GPa": 30, "percent_change_of_axes_for_1_percent_of_volume": {"a": 0.16, "c": 0.69}}, "ground_state": {"method": "r²SCAN+rVV10", "program": "dft", "energy_above_hull_meV_per_atom": 41, "magnetic_order": "none"}, "notes_on_the_results": {"notes": ["A separate calculation of its harmonic spectrum, by frozen waves, found no imaginary mode at its own wavevectors.", "The remaining notes are on the crystal's structure and ground state.", "Another structure of this formula, one from the Materials Project in space group R3m, lies 40 meV per atom below the crystal."]}, "run_times": {"this_property": ["r²SCAN+rVV10 relaxation in a fixed cell, 5 runs (5 atoms, 338 k-points): from 6 s (1 step) to 13 s (4 steps) on 16 vCPUs, summing to 47 s.", "r²SCAN+rVV10 finite-difference Γ-point phonons with their ground state, 4 runs (5 atoms): from 24 s (200 k-points) to 54 s (722 k-points) on 16 vCPUs (AMD EPYC), summing to 2.5 min.", "Together these used 53 vCPU-minutes."]}}